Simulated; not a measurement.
{"formula": "SnAs2Te4", "space_group": "R-3m", "property": "Mössbauer parameters", "of": {"nucleus": "119Sn"}, "method": {"name": "r²SCAN+rVV10", "program": "dft", "known_error": "In our tests its isomer shifts missed 27 measured ones by 0.12 mm/s on average, and its splittings were typically a quarter off, and too large for tin(II)."}, "notes": ["The parameters are for atoms at rest. Velocities are for the γ ray of 23.87 keV. The splitting has the sign of eQVzz, for the excited level's tabulated quadrupole moment Q of −132 mb (Stone, IAEA, INDC(NDS)-0833, 2021).", "The isomer shift is against CaSnO₃ or SnO₂, from the density at the nucleus by a straight line that is fitted to the measured shifts of 27 sites. How well it ranks similar crystals hasn't been tested.", "Spin–orbit coupling is left out, which can move the gradients at and beside Sn and Te. In our tests it moved some heavy elements' by next to nothing, and Bi's in Bi₂Se₃ by over half.", "The remaining notes are on the crystal's structure and ground state.", "The ground state's two gaps alone don't show whether spin–orbit coupling has inverted the bands.", "With spin–orbit coupling a gap in r²SCAN+rVV10 is usually too narrow, unless the bands are inverted, so it needn't be nearer the real one than the gap without."], "caution": "The crystal's structure or ground state is in some doubt; see the notes after the results.", "values": {"sites": {"Sn": {"isomer_shift_mm_per_s": 3.32, "quadrupole_splitting_mm_per_s": 0.0, "Vzz_1e21_V_per_m2": 0.008, "asymmetry": 0, "Vzz_axis": "along c"}}}, "structure": {"cell": {"a": 4.167, "c": 40.628}, "sites": [["Sn", "3a", 0, 0, 0], ["As", "6c", 0, 0, 0.4265], ["Te", "6c", 0, 0, 0.1304], ["Te", "6c", 0, 0, 0.2852]], "relaxed_in": "r²SCAN+rVV10", "starting_structure": "a calculated one from the Alexandria database"}, "ground_state": {"method": "r²SCAN+rVV10", "program": "dft", "energy_above_hull_meV_per_atom": 30, "magnetic_order": "none"}, "notes_on_the_results": {"notes": ["By Löwdin's projections, Sn's valence shell holds 1.83 s and 2.05 p electrons, of which the p orbital along the axis of Vzz holds 0.69 electrons, and the two across it 0.68 each on average. These counts move charge from anions to cations, so they compare only between sites with like neighbours, and to about 0.03 electron. In our tests an imbalance of under 0.2 electron followed the gradient poorly. In a few test crystals an s electron was worth about +3.6 mm/s of shift, and a p electron −0.4.", "The remaining notes are on the crystal's structure and ground state.", "In r²SCAN+rVV10, a gap as narrow as this crystal's is often half the real one, or less."]}, "run_times": {"this_property": ["r²SCAN+rVV10 single point with electric field gradients (7 atoms, 196 k-points): 13 s on 4 vCPUs (AMD EPYC).", "r²SCAN+rVV10 single point (7 atoms, 196 k-points): 14 s on 4 vCPUs (AMD EPYC).", "Together these used 1.8 vCPU-minutes."]}}